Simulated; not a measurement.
{"formula": "AuRhF6", "space_group": "C2/m", "property": "Mössbauer parameters", "of": {"nucleus": "197Au"}, "method": {"name": "r²SCAN+rVV10", "program": "dft", "known_error": "Those of linear gold(I) were 11 to 38% too small, and those of square-planar gold(III) up to 1.9 mm/s off, most of all where the measured one is near zero."}, "notes": ["Spin–orbit coupling is left out, which can move the gradients at and beside Au. In our tests it moved some heavy elements' by next to nothing, and Bi's in Bi₂Se₃ by over half.", "Where the asymmetry is near 1, the signs and Vzz's axis say little.", "The line was fitted to shifts from −1.47 to +2.45 mm/s, so one outside that range may be further off."], "caution": "The crystal's structure or ground state is in some doubt; see the notes after the results.", "values": {"sites": {"Au": {"isomer_shift_mm_per_s": null, "quadrupole_splitting_mm_per_s": 4.4, "Vzz_1e21_V_per_m2": 37.1, "asymmetry": 0.87, "Vzz_axis": "towards a neighbouring F"}}}, "structure": {"cell": {"a": 5.124, "b": 7.835, "c": 5.096, "beta": 95.86}, "sites": [["Au", "2a", 0, 0, 0], ["Rh", "2d", 0, 0.5, 0.5], ["F", "4i", 0.178, 0, 0.6744], ["F", "8j", 0.1743, 0.3416, 0.7465]], "relaxed_in": "r²SCAN+rVV10", "starting_structure": "a calculated one from the Alexandria database"}, "ground_state": {"method": "r²SCAN+rVV10", "program": "dft", "energy_above_hull_meV_per_atom": 102, "magnetic_order": "none"}, "notes_on_the_results": {"notes": ["The parameters are for atoms at rest. Velocities are for the γ ray of 77.3 keV. The splitting has the sign of eQVzz, for the ground level's tabulated quadrupole moment Q of +547 mb (Stone, IAEA, INDC(NDS)-0833, 2021).", "At Au the isomer shift comes out as −5.47 mm/s.", "By Löwdin's projections in the DFT code, Au's d orbitals hold 9.11 electrons, and dxy + dx²−y² − (dxz + dyz)/2 − dz² is +0.74, with z along the axis of Vzz. These counts move charge from anions to cations, so they compare only between sites with like neighbours, and to about 0.03 electron. A positive imbalance makes Vzz more positive, but uneven p orbitals, which aren't counted, often outweigh it.", "The isomer shift is against a source in Pt, from the density at the nucleus by a straight line that is fitted to the measured shifts of 12 sites. It misses those by nearly a fifth of their range, so the shift isn't given as a value.", "The remaining notes are on the crystal's structure and ground state.", "In r²SCAN+rVV10, a gap as narrow as this crystal's is often half the real one, or less."]}, "run_times": {"this_property": ["r²SCAN+rVV10 single point with electric field gradients (8 atoms, 384 k-points): 26 s on 4 vCPUs (Intel Xeon).", "r²SCAN+rVV10 single point (8 atoms, 384 k-points): 21 s on 4 vCPUs (AMD EPYC).", "Together these used 3.1 vCPU-minutes."]}}